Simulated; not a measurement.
{"formula": "Ru7IrO16", "space_group": "Immm", "property": "band gap", "method": {"name": "HSE06, without phonons or spin–orbit coupling", "program": "dft", "known_error": "In our one test on a magnet of a 4d or 5d metal HSE06's gap was about 2 eV wider than the measured one, and in 44 magnetic insulators of 3d metals it missed by 0.7 eV on average."}, "notes": ["Whether the gap is direct is left open, since the calculated cell is nearly 4 copies of a smaller one, whose bands it folds together.", "HSE06 with spin–orbit coupling isn't set up here for magnets.", "Spin–orbit coupling, which is left out, may change this gap.", "An atomic sphere holds only a third to three quarters of a 4d or 5d ion's spin.", "The remaining notes are on the crystal's structure and ground state.", "Without a U, r²SCAN can turn an insulating oxide or halide with moments into a metal.", "The magnetic orders were compared without spin–orbit coupling, which is strong on Ru, and can change which is lowest.", "r²SCAN can give a metal moments that are too large, or that the real one lacks, and can choose the wrong order."], "caution": "Some of these results are doubtful; see the notes after them.", "values": {"band_gap_eV": 0.44, "gap_type": null, "least_direct_gap_eV": null, "band_gap_with_spin_orbit_eV": null, "sizes_of_the_largest_moments_within_atomic_spheres_μB": {"Ru": 1.07, "Ir": 0.41}}, "structure": {"cell": {"a": 6.351, "b": 6.353, "c": 12.48}, "sites": [["Ru", "2a", 0, 0, 0], ["Ru", "4i", 0, 0, 0.2495], ["Ru", "4j", 0.5, 0, 0.1246], ["Ru", "4j", 0.5, 0, 0.3746], ["Ir", "2c", 0.5, 0.5, 0], ["O", "4e", 0.3042, 0, 0], ["O", "4f", 0.1944, 0.5, 0], ["O", "8l", 0, 0.1956, 0.1251], ["O", "8l", 0, 0.1943, 0.3746], ["O", "8m", 0.3055, 0, 0.2497]], "relaxed_in": "r²SCAN", "starting_structure": "an ordered model of a disordered alloy, made by putting other elements into a structure from the Materials Project or the Crystallography Open Database and relaxing it with the learned potential PET-OMat"}, "ground_state": {"method": "r²SCAN", "program": "dft", "energy_above_hull_meV_per_atom": 0, "band_gap_eV": 0.0, "band_gap_with_spin_orbit_eV": 0.0, "magnetic_order": "ferrimagnetic"}, "notes_on_the_results": {"notes": ["HSE06's run for the gap ends with other moments than the ground state's: the net moment per formula unit goes from 0.63 to 1.00 μB.", "HSE06 can hold up moments and open a false gap in a compound of a 4d or 5d metal that is really a metal, as many ruthenates and molybdates are."]}, "run_times": {"this_property": ["HSE06 single point with band energies, 2 runs (24 atoms, 75 k-points, spin-polarised): 2.4 min (bands at 4 k-points) and 2.6 min (bands at 15 k-points) on 16 vCPUs (AMD EPYC).", "PBEsol+U single point, 7 runs (24 atoms, 16 k-points, spin-polarised): 9 to 29 s each on 4 vCPUs, summing to 96 s.", "PBEsol+U search for the lowest filling of the orbitals (24 atoms, 16 k-points, spin-polarised, light settings): 2.5 min on 4 vCPUs (Intel Xeon).", "HSE06 single point with band energies (24 atoms, 75 k-points, bands at 15 k-points, spin-polarised): 13 min on 16 vCPUs (Intel Xeon).", "Together these used 5.1 vCPU-hours."]}}